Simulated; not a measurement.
{"material": "amorphous Si₆₅La₃₅ oxynitride with 65% N", "nominal_atomic_percent": {"La": 14.72, "N": 37.66, "O": 20.28, "Si": 27.34}, "how_its_cells_were_made": "The learned potential PET-MAD-S 1.6 cooled 6 melts of about 100 atoms (starting temperature 3500 to 4100 K) at 77 to 91 K/ps, with its pressure corrected to DFT's, to 45% of their starting temperature, and then to 300 K in a few ps. VASP, in r²SCAN+rVV10 without spin, then relaxed each glass's atoms and volume at 0 K. Springs kept the hot anions from pairing. So fast a quench leaves more disorder than a real glass has, and the composition may really crystallise or unmix.", "cell": "Number 3 of 6. One cell's values scatter about the glass's.", "atoms_in_the_cell": {"La": 15, "N": 39, "O": 20, "Si": 28}, "structure": {"method": "A learned potential's quench, last relaxed in r²SCAN+rVV10 by our DFT code.", "cubic_cell_side_angstrom": 11.225, "positions_angstrom": {"La": [[6.26, 7.66, 10.29], [0.52, 1.62, 8.87], [9.65, 10.66, 7.03], [3.83, 8.01, 5.13], [1.44, 2.1, 1.58], [10.08, 7.18, 5.17], [4.89, 11.15, 2.32], [7.15, 1.61, 11.01], [3.98, 1.11, 7.42], [9.57, 3.53, 5.53], [1.24, 6.95, 2.05], [10.33, 8.41, 10.03], [8.59, 0.58, 3.22], [5.83, 4.97, 7.92], [0.67, 5.65, 8.09]], "N": [[5.13, 3.07, 6.32], [3.79, 7.59, 2.55], [6.3, 7.55, 3.92], [1.65, 7.81, 8.64], [6.59, 10.39, 3.98], [7.74, 9.44, 8.05], [0.81, 3.92, 9.9], [9.76, 6.06, 8.89], [11.11, 8.74, 3.54], [0.83, 4.43, 1.56], [0.11, 5.81, 3.89], [5.71, 8.77, 1.32], [7.46, 2.37, 4.41], [0.57, 8.93, 6.13], [8.34, 8.87, 5.42], [7.66, 5.11, 4.43], [5.61, 9.17, 6.36], [7.18, 11.14, 1.32], [4.21, 11.17, 5.01], [5.27, 10.6, 8.77], [4.98, 5.81, 5.64], [5.31, 3.8, 3.63], [9.48, 1.87, 1.02], [9.96, 1.85, 7.4], [3.12, 5.42, 9.17], [4.55, 7.7, 8.5], [7.63, 3.25, 7.07], [3.0, 3.98, 4.58], [6.02, 6.18, 1.23], [9.75, 4.66, 0.2], [3.18, 1.61, 3.17], [7.7, 0.98, 8.82], [6.51, 0.57, 6.5], [7.23, 6.77, 6.69], [7.44, 3.76, 1.66], [3.05, 9.82, 7.26], [0.52, 2.91, 3.91], [5.56, 3.88, 10.75], [8.43, 9.02, 2.55]], "O": [[0.54, 0.87, 11.13], [0.76, 3.93, 6.38], [0.66, 6.4, 10.98], [9.68, 10.84, 10.38], [2.12, 1.63, 5.72], [1.73, 10.67, 4.17], [3.16, 9.96, 1.19], [3.57, 3.73, 1.68], [0.47, 10.3, 8.38], [4.92, 1.63, 0.79], [10.42, 11.03, 4.83], [10.38, 10.76, 1.78], [9.69, 3.88, 2.85], [3.54, 7.69, 10.94], [8.71, 3.36, 9.46], [7.47, 5.47, 10.38], [10.67, 8.28, 1.02], [3.04, 2.84, 10.7], [2.61, 2.82, 8.28], [8.04, 8.76, 11.12]], "Si": [[2.51, 3.89, 9.53], [10.24, 0.47, 0.37], [6.63, 6.25, 5.15], [4.37, 3.08, 0.37], [3.13, 7.16, 9.32], [0.06, 4.34, 3.09], [8.51, 2.31, 8.17], [6.82, 10.94, 8.15], [7.38, 9.5, 1.19], [7.44, 8.93, 3.99], [0.24, 4.85, 0.02], [7.25, 8.46, 6.72], [1.5, 9.22, 7.61], [9.0, 4.96, 9.9], [3.89, 8.56, 1.09], [4.6, 4.23, 5.18], [4.55, 9.3, 7.88], [0.38, 9.89, 4.69], [5.75, 10.67, 5.41], [6.67, 2.3, 6.0], [5.53, 7.28, 2.36], [6.57, 4.81, 0.52], [3.79, 3.21, 3.21], [1.59, 3.18, 5.19], [2.79, 0.65, 4.52], [9.16, 3.52, 1.35], [10.14, 9.17, 2.24], [7.02, 3.83, 3.48]]}}, "density": {"method": "The volume that VASP's r²SCAN+rVV10 gave after the learned potential's quench.", "known_error": "It was 4% from the measured density (root mean square) in 45 oxide glasses and dense films.", "g_per_cm3": 4.39}, "thermal_conductivity": {"method": "Calculated by the harmonic theory of Allen and Feldman, in r²SCAN+rVV10 without spin, by our plane-wave PAW DFT code. That relaxed the cell's atoms again at its volume, to 0.003 eV/Å, and found its force constants by perturbation theory, at 500 eV and Γ. They were interpolated to 4×4×4 wavevectors, with the long-ranged forces of the Born charges. A mode's diffusivity sums its couplings to the others by the heat flux, and we gave that sum's delta function a Gaussian's standard deviation of 1.4 meV, which is four spacings of the lower half of the modes. The modes have Bose–Einstein statistics, and the structure is frozen at every temperature. Anharmonicity, the long free paths of sound waves, any electrons' heat and a film's interfaces are left out.", "known_error": "It usually reads low, and it failed its check on films. For about 55 bulk oxide glasses at room temperature, it gave a median 0.8 of the measured value, and 0.65 to 1.1 for eight in ten. About a quarter of those were measured as diffusivities, which we multiplied by our own heat capacities. For 19 oxide and nitride films the median was 0.8 too, but that range was 0.5 to 1.6, and it predicted the changes between one laboratory's films no better than assuming none. In–Zn and In–Ga–Zn oxides read 0.45 to 0.75, and no oxide of Hf or Zr could be checked. Other temperatures are nearly unchecked, and the cold values can be much lower still, as Si₃N₄'s was at 100 K.", "cautions": ["Some of these results are doubtful; see the notes after them."], "at_300_k_w_per_m_k": 0.745, "along_x_y_and_z_at_300_k_w_per_m_k": [0.747, 0.784, 0.704], "by_temperature_w_per_m_k": {"100 K": 0.344, "150 K": 0.491, "200 K": 0.602, "250 K": 0.684, "300 K": 0.745, "400 K": 0.826, "500 K": 0.875, "600 K": 0.905}, "notes_on_the_results": {"cautions": ["In this cell, some interpolated modes away from Γ are imaginary, and are left out."]}}, "dielectric_response": {"method": "Perturbation theory in r²SCAN+rVV10 by our DFT code, on a shifted 2×2×2 mesh, with the ions' part from the harmonic modes at Γ. One soft mode can dominate that part in a cell.", "known_error": "These weren't themselves checked against measurements. In 356 oxide cells both constants were a median 2% above those of a method in VASP, whose static constant erred by about 25% against measured oxides. That one was 1.6 to 1.8 times too high for five of nine films with much La or Zr, and only 0.4 to 0.6 of the four highest measured constants, those of Nb₂O₅, SrTa₂O₆, LaLuO₃ and a bismuth borate.", "electronic_dielectric_constant": 4.3, "static_dielectric_constant": 16.0, "mean_born_charges_e": {"La": 4.0, "N": -2.64, "O": -2.24, "Si": 3.13}}, "run_times": ["r²SCAN+rVV10 relaxation, perturbation theory with a field and Allen–Feldman sums in our DFT code (102 atoms): 490 s on 16 vCPUs (AMD EPYC)."]}